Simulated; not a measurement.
{"material": "amorphous Ba₀.₆Ga₀.₄O₁.₂ on 4H-SiC", "family": "amorphous insulators on GaN and silicon carbide", "design": {"channel": "4H-SiC", "host": "Ba", "guest": "Ga", "share": 0.4, "nitrogen": 0}, "what": "one cell of amorphous Ba₀.₆Ga₀.₄O₁.₂", "formula": "Ba27Ga18O54", "method": "Quenched from the melt with the learned potential PET-MAD, which also gave the vibrations, and relaxed with its cell in r²SCAN (our DFT code). The gap with vibrations is from one snapshot, so its difference from the gap at rest is noisy. A gap is at Γ. It passes over one filled level for every 20 anions, and up to as many empty ones that are spread over fewer than ten atoms. The optical permittivity is from r²SCAN in VASP.", "check_against_measurements": {"summary": "Barriers for holes were compared with 18 photoemission values from three groups, mostly of simple oxides on GaN. A change of insulator within one group's values was 0.63 eV off, against 1.03 eV for predicting no change, but among the metal oxides alone it was hardly better than predicting no change. Barriers for electrons failed the same check (1.6 eV off, no better than no change), and oxynitrides, the interface's own dipole and the other properties are unchecked.", "properties": {"barrier for holes": {"bar": "missed, with an error in a change of 0.63 eV, where 0.5 was allowed and predicting no change gives 1.03", "least_change_taken_as_resolved": "0.65 eV"}}, "failed": {"barrier for electrons": "an error in a change of 1.63 eV, against a bar of 0.50 and 1.60 for predicting no change"}}, "known_limit": "Against 12 measured cases on GaN and SiC, ten of this method's conduction edges were within about 0.8 eV, as often high as low. MgO's was about 3 eV too low, and that of an oxide of Al and Ti 1.5 eV too high. So a change in the barrier for electrons between insulators was no better than predicting none.", "caveats": ["By our own rule, a cell is partly crystallised if its cations' strongest Bragg peak is over half a perfect crystal's. Glassy ones have 0.15 to 0.4 of it, and some lie between.", "The hybrid's gaps of these glasses can miss those of real films by about 2 eV either way. Silica's is 9.9 eV against a measured 8.9 (Afanas'ev and Stesmans, 2000), and MgO's barriers on GaN are 2.3 eV for holes and 0.1 for electrons, against a measured 1.2 and 2.8 (Supardan and colleagues, 2019)."], "quench_ps": 14.1, "partly_crystallised": false, "density_g_cm3": 5.314, "optical_permittivity_zz": 3.42, "gap_ev": {"r2scan": 3.13, "hse06": 4.091, "dielectric_dependent_pbe0": 5.188, "dielectric_dependent_pbe0_with_vibrations": 5.09}, "cations": {"Ba": {"anions_around": 5.889, "median_bond_angstrom": 2.73}, "Ga": {"anions_around": 4.0, "median_bond_angstrom": 1.854}}, "largest_force_left_ev_angstrom": 0.056, "structure_from_learned_potential": {"lattice_angstrom": [[12.253, 0.0, 0.0], [0.0, 12.253, 0.0], [0.0, 0.0, 12.253]], "sites_fractional": [["O", 0.7896, 0.8953, 0.7531], ["Ba", 0.155, 0.9921, 0.8355], ["Ba", 0.7921, 0.0981, 0.4787], ["O", 0.3769, 0.4662, 0.7047], ["O", 0.2678, 0.7168, 0.8885], ["Ga", 0.23, 0.8283, 0.1317], ["O", 0.4903, 0.0502, 0.0192], ["Ba", 0.2397, 0.6531, 0.6789], ["Ga", 0.1197, 0.7142, 0.8882], ["O", 0.3447, 0.7506, 0.4703], ["Ba", 0.1676, 0.4454, 0.0728], ["O", 0.9567, 0.1487, 0.3548], ["Ga", 0.4626, 0.5454, 0.8065], ["O", 0.462, 0.0914, 0.5927], ["O", 0.9311, 0.4495, 0.9669], ["Ba", 0.3546, 0.3189, 0.3218], ["O", 0.3935, 0.3129, 0.5289], ["O", 0.1725, 0.0675, 0.2356], ["Ba", 0.429, 0.8727, 0.9046], ["O", 0.0687, 0.2602, 0.1574], ["Ga", 0.71, 0.0204, 0.7634], ["Ba", 0.8846, 0.8611, 0.9358], ["O", 0.6082, 0.2065, 0.418], ["O", 0.7095, 0.5152, 0.1799], ["Ga", 0.5821, 0.1476, 0.9557], ["O", 0.9751, 0.0516, 0.0003], ["O", 0.4663, 0.5039, 0.3146], ["O", 0.475, 0.6781, 0.7351], ["Ba", 0.6945, 0.6547, 0.7197], ["Ga", 0.8246, 0.1023, 0.0237], ["Ba", 0.6467, 0.3974, 0.343], ["Ga", 0.9439, 0.5858, 0.9155], ["O", 0.2344, 0.9136, 0.0099], ["O", 0.82, 0.661, 0.8894], ["O", 0.1702, 0.2586, 0.389], ["O", 0.0369, 0.5547, 0.2217], ["O", 0.8205, 0.8796, 0.4262], ["Ba", 0.6991, 0.6843, 0.0771], ["O", 0.5942, 0.4832, 0.839], ["O", 0.032, 0.6808, 0.0074], ["O", 0.1335, 0.2343, 0.9309], ["Ga", 0.2796, 0.9978, 0.3169], ["Ba", 0.4734, 0.5722, 0.5144], ["O", 0.5288, 0.2087, 0.823], ["Ga", 0.0248, 0.1955, 0.0261], ["Ba", 0.5162, 0.4354, 0.0747], ["Ba", 0.7451, 0.3396, 0.8739], ["O", 0.7215, 0.0844, 0.9098], ["Ba", 0.327, 0.3065, 0.8513], ["Ga", 0.2332, 0.8451, 0.5239], ["O", 0.3342, 0.8908, 0.2267], ["Ba", 0.4868, 0.8605, 0.5981], ["O", 0.3288, 0.0956, 0.796], ["O", 0.3354, 0.329, 0.0987], ["Ba", 0.5838, 0.2956, 0.6287], ["Ga", 0.0872, 0.1816, 0.2911], ["O", 0.8483, 0.4425, 0.4066], ["O", 0.2089, 0.9676, 0.4432], ["O", 0.071, 0.5801, 0.8225], ["O", 0.8755, 0.3817, 0.6492], ["Ba", 0.5887, 0.0106, 0.2024], ["Ba", 0.0369, 0.379, 0.4811], ["O", 0.2267, 0.5022, 0.5108], ["Ga", 0.2912, 0.3969, 0.5955], ["O", 0.3961, 0.0955, 0.3483], ["Ba", 0.1856, 0.6446, 0.3606], ["O", 0.6265, 0.2647, 0.0356], ["Ba", 0.0252, 0.3672, 0.7864], ["Ba", 0.2931, 0.1224, 0.0723], ["Ga", 0.8095, 0.4764, 0.5531], ["Ba", 0.8105, 0.6497, 0.3549], ["Ba", 0.2555, 0.1344, 0.5651], ["Ba", 0.9477, 0.9479, 0.2517], ["O", 0.104, 0.8002, 0.2104], ["O", 0.1154, 0.7512, 0.524], ["O", 0.0479, 0.8183, 0.811], ["Ga", 0.0132, 0.6891, 0.1581], ["Ba", 0.8839, 0.3992, 0.171], ["O", 0.6435, 0.8097, 0.2575], ["O", 0.5952, 0.9742, 0.4315], ["Ba", 0.9348, 0.8003, 0.6121], ["O", 0.7265, 0.1341, 0.671], ["O", 0.3712, 0.5172, 0.9319], ["O", 0.2748, 0.8846, 0.6625], ["O", 0.6576, 0.4747, 0.5505], ["Ba", 0.4583, 0.7151, 0.265], ["Ga", 0.3501, 0.6512, 0.9997], ["O", 0.1863, 0.3161, 0.6675], ["O", 0.5606, 0.9751, 0.7725], ["O", 0.8781, 0.2424, 0.0142], ["Ga", 0.6741, 0.8476, 0.4021], ["O", 0.7806, 0.0188, 0.1345], ["O", 0.4852, 0.707, 0.0328], ["Ga", 0.5111, 0.099, 0.449], ["Ga", 0.468, 0.0905, 0.746], ["O", 0.2705, 0.6737, 0.1258], ["O", 0.8779, 0.7472, 0.1725], ["O", 0.618, 0.7334, 0.4823], ["O", 0.8508, 0.6205, 0.5734]]}, "structure_after_r2scan": {"lattice_angstrom": [[12.353, 0.118, -0.23], [0.118, 12.254, -0.255], [-0.23, -0.255, 12.038]], "sites_fractional": [["O", 0.7969, 0.9118, 0.7577], ["Ba", 0.1522, 0.9877, 0.8276], ["Ba", 0.8156, 0.1387, 0.5094], ["O", 0.3913, 0.466, 0.6943], ["O", 0.2611, 0.7103, 0.8861], ["Ga", 0.2267, 0.8275, 0.1284], ["O", 0.4903, 0.0493, 0.035], ["Ba", 0.2464, 0.6574, 0.6731], ["Ga", 0.1142, 0.7046, 0.8838], ["O", 0.3448, 0.7508, 0.477], ["Ba", 0.1572, 0.4477, 0.066], ["O", 0.9623, 0.1425, 0.3545], ["Ga", 0.4725, 0.5467, 0.8032], ["O", 0.4636, 0.1016, 0.6042], ["O", 0.9221, 0.4448, 0.9477], ["Ba", 0.3415, 0.3177, 0.3117], ["O", 0.3925, 0.3117, 0.5176], ["O", 0.1787, 0.072, 0.235], ["Ba", 0.4254, 0.8744, 0.9047], ["O", 0.0717, 0.2642, 0.1585], ["Ga", 0.7087, 0.0302, 0.777], ["Ba", 0.889, 0.8626, 0.9424], ["O", 0.6177, 0.1907, 0.427], ["O", 0.701, 0.5247, 0.1751], ["Ga", 0.5769, 0.1506, 0.9799], ["O", 0.9745, 0.0564, 0.992], ["O", 0.4673, 0.4945, 0.303], ["O", 0.4796, 0.6813, 0.7402], ["Ba", 0.697, 0.6384, 0.7046], ["Ga", 0.8297, 0.1003, 0.0378], ["Ba", 0.6441, 0.3696, 0.3222], ["Ga", 0.9385, 0.5811, 0.9021], ["O", 0.2353, 0.9129, 0.009], ["O", 0.8201, 0.6659, 0.8782], ["O", 0.166, 0.2648, 0.3931], ["O", 0.0433, 0.5541, 0.2221], ["O", 0.8179, 0.8927, 0.4456], ["Ba", 0.6967, 0.6889, 0.0661], ["O", 0.6048, 0.4793, 0.8231], ["O", 0.0316, 0.6682, 0.0038], ["O", 0.1199, 0.2399, 0.9221], ["Ga", 0.2828, 1.0, 0.3196], ["Ba", 0.4756, 0.5672, 0.5019], ["O", 0.5237, 0.2158, 0.8463], ["Ga", 0.0215, 0.2003, 0.0225], ["Ba", 0.5102, 0.4413, 0.0826], ["Ba", 0.7372, 0.3182, 0.8801], ["O", 0.7146, 0.0897, 0.93], ["Ba", 0.3197, 0.3138, 0.8545], ["Ga", 0.2317, 0.8491, 0.5266], ["O", 0.329, 0.8822, 0.2345], ["Ba", 0.4871, 0.8598, 0.6047], ["O", 0.328, 0.0988, 0.8064], ["O", 0.327, 0.3331, 0.0826], ["Ba", 0.5706, 0.3051, 0.6375], ["Ga", 0.0856, 0.1817, 0.2903], ["O", 0.8392, 0.4287, 0.3807], ["O", 0.2147, 0.971, 0.4464], ["O", 0.0635, 0.573, 0.8101], ["O", 0.8838, 0.3414, 0.6025], ["Ba", 0.6067, 0.017, 0.2155], ["Ba", 0.0443, 0.4085, 0.4636], ["O", 0.2406, 0.5081, 0.4964], ["Ga", 0.2954, 0.4022, 0.5869], ["O", 0.3936, 0.101, 0.3555], ["Ba", 0.1981, 0.654, 0.3485], ["O", 0.6218, 0.2621, 0.0749], ["Ba", 0.0182, 0.36, 0.7677], ["Ba", 0.29, 0.1215, 0.0686], ["Ga", 0.8093, 0.4529, 0.5326], ["Ba", 0.7953, 0.6418, 0.3487], ["Ba", 0.2573, 0.1461, 0.561], ["Ba", 0.946, 0.9393, 0.2782], ["O", 0.1009, 0.8016, 0.2019], ["O", 0.1119, 0.7607, 0.5173], ["O", 0.0455, 0.8138, 0.8115], ["Ga", 0.0116, 0.6861, 0.1565], ["Ba", 0.8815, 0.4115, 0.1643], ["O", 0.6523, 0.8107, 0.2643], ["O", 0.5675, 0.9574, 0.4333], ["Ba", 0.9297, 0.7885, 0.6166], ["O", 0.7266, 0.1556, 0.7032], ["O", 0.3846, 0.5205, 0.9253], ["O", 0.2739, 0.8817, 0.6723], ["O", 0.6597, 0.4597, 0.5364], ["Ba", 0.4678, 0.7255, 0.2659], ["Ga", 0.3509, 0.6525, 0.9972], ["O", 0.1893, 0.3349, 0.6608], ["O", 0.5624, 0.9813, 0.782], ["O", 0.8731, 0.2424, 0.0303], ["Ga", 0.6768, 0.8526, 0.4162], ["O", 0.7949, 0.0089, 0.1415], ["O", 0.4814, 0.7156, 0.0365], ["Ga", 0.5118, 0.0963, 0.4585], ["Ga", 0.4667, 0.0963, 0.7602], ["O", 0.2709, 0.6718, 0.1229], ["O", 0.8754, 0.7361, 0.1747], ["O", 0.6288, 0.7321, 0.4898], ["O", 0.8612, 0.5915, 0.5686]]}, "run_times": ["r²SCAN and HSE06 on the channel's crystal in our DFT code (8 atoms): 8 s on 16 vCPUs (Intel Xeon).", "melt, quench and vibrations of the glass with PET-MAD, 6 runs (99 atoms): 1,330 to 1,946 s each on 4 vCPUs (AMD EPYC).", "r²SCAN relaxation of the glass in our DFT code, 6 runs (99 atoms): 360 to 731 s each on 16 vCPUs (Intel Xeon).", "levels of the glass in our DFT code, once with HSE06 and twice with dielectric-dependent PBE0, 6 runs (99 atoms): 467 to 1,939 s each on 16 vCPUs (Intel Xeon).", "melt and quench of the insulator on the channel with PET-MAD, 10 runs (279 atoms): 958 to 2,612 s each on 16 vCPUs (AMD EPYC).", "r²SCAN relaxation of the stack in our DFT code, 10 runs (375 atoms): 363 to 871 s each on 16 vCPUs (Intel Xeon)."]}